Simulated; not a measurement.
{"formula": "LaScTeO6", "space_group": "P-31c", "property": "refractive index and optical absorption", "method": {"name": "r²SCAN by independent particles, moved to HSE06's gap, without excitons, local fields, phonons or spin–orbit coupling", "program": "dft", "known_error": "In our tests on 54 crystals with direct gaps over 1.2 eV, it missed the refractive index measured below the gap by 3% on average, while Abbe numbers were about a quarter too high, and absorption near the edge was often only half the measured."}, "notes": ["If p, d or f levels of Te form a band edge, spin–orbit coupling mixes them, which can brighten a weak or forbidden transition, though not one that parity forbids. r²SCAN misplaces the f levels of La, so the transitions from or to them are unreliable.", "The remaining notes are on the crystal's structure and ground state.", "The gap in r²SCAN is typically 20 to 30% too narrow, by our tests."], "structure": {"cell": {"a": 5.348, "c": 10.247}, "sites": [["La", "2b", 0, 0, 0], ["Sc", "2c", "1/3", "2/3", 0.25], ["Te", "2d", "2/3", "1/3", 0.25], ["O", "12i", 0.0249, 0.3809, 0.6437]], "relaxed_in": "r²SCAN", "starting_structure": "a calculated one from the Alexandria database"}, "values": {"refractive_index_at_long_wavelengths": 1.88, "electronic_permittivity": 3.55, "refractive_index_at_589_nm": 1.91, "refractive_index_at_589_nm_by_polarisation": {"across c": 1.93, "along c": 1.88}, "birefringence_at_long_wavelengths": 0.049, "birefringence_at_589_nm": 0.053, "abbe_number": 44, "onset_of_direct_absorption_at_1_per_μm_eV": 5.62, "onset_above_band_gap_eV": 0.31, "onset_of_direct_absorption_at_10_per_μm_eV": 5.88, "direct_absorption_at_589_nm_per_μm": 0, "efficiency_of_an_ideal_solar_cell_0.5_μm_thick_by_direct_absorption_percent": 0.0}, "ground_state": {"method": "r²SCAN", "program": "dft", "energy_above_hull_meV_per_atom": 7, "magnetic_order": "none"}, "notes_on_the_results": {"notes": ["Every transition is moved up by 1.16 eV, which makes the least direct gap 5.44 eV, as in HSE06. The band gap in HSE06 is 5.32 eV, and without phonons nothing is absorbed between the two.", "The transition across r²SCAN's least direct gap, at M, is weak: its Kane energy 2|p|²/m is 0.02 eV, as a mean over polarisations (0.00 across c and 0.05 along c). The first transition at that point whose mean Kane energy is 1 eV or more lies 2.89 eV higher.", "The polarisations' onsets lie close together: their spread, from where one reaches 1 per μm to where all do, is 0.06 eV.", "Up to 12 eV, the mean ε₂, smoothed, has peaks of 2.2 at 6.4 eV and 6.7 at 10.1 eV.", "The onsets share the error of HSE06's gap. In our tests on crystals other than halides to which it gave 4 to 6 eV, HSE06 missed 14 measured band gaps by 0.4 eV on average, nearly always too narrow, and 28 edges of absorption by as much, either way."]}, "run_times": {"this_property": ["HSE06 single point (18 atoms, 32 k-points): 12 s on 16 vCPUs (AMD EPYC).", "r²SCAN single point with independent-particle optics, 2 runs (18 atoms, 75 k-points): 20 s (1 k-point for the optics, 66 empty bands) and 6.2 min (89 empty bands) on 4 vCPUs (AMD EPYC).", "Together these used 29 vCPU-minutes."]}}